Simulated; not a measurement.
{"material": "ZrO2 with Sb on 18.8% of the cation sites and compensating vacancies on 4.69% of the O sites, stress-free", "wanted": "its permittivity, stiffness and piezoelectric constants", "series": ["ZrO2 with 6 X on cation sites and 3 anion vacancies, in a cell of 32 formula units, stress-free: the element X changes", "Fluorite oxides with 6 Sb on cation sites and 3 anion vacancies, in a cell of 32 formula units, stress-free: the host changes", "ZrO2 with 2n Sb on cation sites and n anion vacancies, in a cell of 32 formula units, stress-free: the number n changes"], "method": "Plane-wave PAW DFT in our DFT code, at 0 K, in a neutral periodic cell of 32 formula units, Zr26Sb6O61, with a smooth cutoff centred at 570 eV (510 in HSE06). Structures were searched with the learned potential PET-MAD, and relaxed on the forces of r²SCAN+rVV10. The cations are in one fixed quasi-random arrangement. Vacancies and guest anions are on the lowest sites that a search of each stress-free phase found. The search for the tetragonal phase leans against forms in which Hf and Zr lose their eighth bond, so such a form can lie lower. The cell's edges are relaxed and its angles held, but for the monoclinic one. Values in r²SCAN, PBEsol, LDA and HSE06 are each relaxed again in that functional, on its own lattice. Gaps are between the last filled and the first empty level on four k-points that include Γ, after a search for lower electronic states. Optical permittivities and Born charges are by perturbation theory, on k-points that our DFT code refines. The ions' harmonic response, the stiffness and the Berry phases are by finite differences on the k-point (¼, ¼, ¼), and in HSE06 on those four points.", "definitions": "Permittivities are relative and at fixed strain, stiffnesses are at fixed field, and piezoelectric constants are the proper ones. All are those of one domain, with no part from moving walls, hopping defects or a change of phase. Axes 1, 2 and 3 are x, y and z, which lie along or near each cell's a, b and c. In the polar phase a is the long axis, and c points along the polarisation as counted from the fluorite structure. The tetragonal phase has a cell like the fluorite's, and its fourfold axis is that of its largest shift, which is usually a. d33f is along c, with the plane across it clamped. A mean is a third of the trace. The effective polar frequency is that at which one vibration with all the Born charges' strength would give the ions' part of the permittivity. The shifts are means along axis 3, for a field or a strain along it, and linearity is tested only there. Coordinations are Hoppe's effective ones.", "known_errors": ["Mean errors of r²SCAN+rVV10 against measurements at room temperature, with marks that were set beforehand: monoclinic and polar fluorites' static permittivity, 17% on 4 values (mark 25%); bulk yttria-stabilised zirconia's static permittivity, 21% on 4 values (mark 20%) and 44% on 1 change with doping, which misses; doped tetragonal and cubic films' static permittivity, 41% on 6 values (mark 25%), which misses; yttria-stabilised zirconia's optical permittivity, 9% on 1 value (mark 10%).", "For HfO2 and its alloys alone, the sizes were off by these amounts: static permittivity −31 to +145% (8 values).", "For ZrO2 and its alloys alone, the sizes were off by these amounts: static permittivity −11 to +27% (6 values); optical permittivity +9% (1 value).", "Laboratories differ by up to about half on these permittivities. Stiffnesses, piezoelectric constants, strained films and uncompensated vacancies weren't checked against measurements.", "Against denser k-meshes, in one or two doped cells, the semilocal permittivities, stiffnesses and e33 moved by 0.2% at most, and the shears' e by under 2%, but the one k-point splits tetragonal HfO2's two equal principal values by up to 6%.", "In 16 polar cells VASP, along our DFT code's patterns of shifts, differed on average by 2.9% in the ions' part of ε33, 3.7% in e33 and 0.6% in C33.", "In 3 doped hafnias, the standard deviation between two or three quasi-random arrangements was 0 to 2% in the monoclinic phase's mean static permittivity, 1 to 5% in the polar one's, 18 to 39% in the tetragonal one's and 7 to 43% in e33.", "In 5 doped zirconias, the standard deviation between two or three quasi-random arrangements was 0 to 1% in the monoclinic phase's mean static permittivity, 1 to 10% in the polar one's, 2 to 7% in the tetragonal one's and 3 to 32% in e33."], "doubts": ["Some of these results are doubtful; see the notes after them."], "phases": {"polar orthorhombic (Pca2₁)": {"mean_static_permittivity": {"r²SCAN+rVV10": 26.7, "r²SCAN": 27.6, "PBEsol": 28.5, "LDA": 26.7, "HSE06": 27.4}, "static_permittivity_11_22_33": {"r²SCAN+rVV10": [23.5, 28.2, 28.3], "r²SCAN": [24.2, 29.4, 29.4], "PBEsol": [25.1, 30.2, 30.1], "LDA": [23.8, 28.2, 28.3], "HSE06": [24.1, 28.7, 29.6]}, "mean_optical_permittivity": {"r²SCAN+rVV10": 5.31, "r²SCAN": 5.26, "PBEsol": 5.85, "LDA": 5.85, "HSE06": 4.88}, "e33_C_per_m2": {"r²SCAN+rVV10": -0.92, "r²SCAN": -0.85, "PBEsol": -0.95, "LDA": -1.05, "HSE06": -1.11}, "e31_C_per_m2": {"r²SCAN+rVV10": -1.51, "r²SCAN": -1.83, "PBEsol": -1.49, "LDA": -1.11, "HSE06": -2.26}, "e32_C_per_m2": {"r²SCAN+rVV10": -1.27, "r²SCAN": -1.29, "PBEsol": -1.32, "LDA": -1.27, "HSE06": -1.6}, "e15_C_per_m2": {"r²SCAN+rVV10": -0.39, "r²SCAN": -0.5, "PBEsol": -0.39, "LDA": -0.26, "HSE06": -0.63}, "e24_C_per_m2": {"r²SCAN+rVV10": 0.47, "r²SCAN": 0.45, "PBEsol": 0.49, "LDA": 0.53, "HSE06": 0.35}, "d33_pm_per_V": {"r²SCAN+rVV10": -1.1, "r²SCAN": -0.8, "PBEsol": -1.2, "LDA": -1.8, "HSE06": -3.7}, "d31_pm_per_V": {"r²SCAN+rVV10": -4.4, "r²SCAN": -6.7, "PBEsol": -4.3, "LDA": -2.0, "HSE06": -12.0}, "d32_pm_per_V": {"r²SCAN+rVV10": -2.6, "r²SCAN": -2.6, "PBEsol": -3.0, "LDA": -2.9, "HSE06": -6.8}, "d15_pm_per_V": {"r²SCAN+rVV10": -6.7, "r²SCAN": -10.4, "PBEsol": -7.4, "LDA": -4.1, "HSE06": -26.4}, "d24_pm_per_V": {"r²SCAN+rVV10": 6.2, "r²SCAN": 6.1, "PBEsol": 7.0, "LDA": 7.1, "HSE06": 4.8}, "d33f_pm_per_V": {"r²SCAN+rVV10": -3.26, "r²SCAN": -3.28, "PBEsol": -3.48, "LDA": -3.51, "HSE06": -6.54}, "C11_C22_C33_GPa": {"r²SCAN+rVV10": [274, 292, 301], "r²SCAN": [248, 282, 294], "PBEsol": [267, 283, 291], "LDA": [301, 303, 307], "HSE06": [221, 260, 282]}, "C23_C13_C12_GPa": {"r²SCAN+rVV10": [109, 84, 108], "r²SCAN": [103, 73, 95], "PBEsol": [106, 84, 105], "LDA": [116, 100, 122], "HSE06": [80, 49, 71]}, "C44_C55_C66_GPa": {"r²SCAN+rVV10": [74, 58, 91], "r²SCAN": [72, 49, 86], "PBEsol": [69, 53, 86], "LDA": [73, 64, 95], "HSE06": [74, 31, 86]}, "Hill_bulk_and_shear_moduli_GPa": {"r²SCAN+rVV10": [162, 81], "r²SCAN": [149, 76], "PBEsol": [158, 76], "LDA": [175, 83], "HSE06": [117, 67]}, "gap_eV": {"r²SCAN+rVV10": 2.67, "r²SCAN": 2.75, "PBEsol": 2.28, "LDA": 2.22, "HSE06": 3.47}, "lattice_constants_A": {"r²SCAN+rVV10": [5.347, 5.101, 5.137], "r²SCAN": [5.369, 5.115, 5.154], "PBEsol": [5.331, 5.093, 5.128], "LDA": [5.281, 5.056, 5.086], "HSE06": [5.357, 5.103, 5.143]}, "what_explains_them_in_r²SCAN+rVV10": {"volume_per_cation_site_A3": 35.03, "density_g_per_cm3": 6.042, "by_element": {"Sb": {"coordination": 4.3, "bond_A": 2.117, "bader_charge_e": 1.99, "mean_born_charge_e": 4.29, "shift_against_O_pm_per_MV_per_cm": 0.94, "shift_against_O_pm_per_percent_of_strain": -1.6}, "Zr": {"coordination": 6.4, "bond_A": 2.136, "bader_charge_e": 2.68, "mean_born_charge_e": 5.42, "shift_against_O_pm_per_MV_per_cm": 0.97, "shift_against_O_pm_per_percent_of_strain": -0.74}, "O": {"coordination": 3.2, "bond_A": 2.135, "bader_charge_e": -1.34, "mean_born_charge_e": -2.73}}, "largest_shear_stress_that_the_held_shape_leaves_GPa": 1.2, "anions'_mean_polar_shift_A": 0.238, "vacancies'_and_guest_anions'_sites": [{"what": "anion vacancy", "bonded_sites": ["Sb", "Sb", "Zr"], "nearest_dopant_A": 2.1, "nearest_vacancy_A": 5.3}, {"what": "anion vacancy", "bonded_sites": ["Sb", "Sb", "Zr", "Zr"], "nearest_dopant_A": 2.1, "nearest_vacancy_A": 5.4}, {"what": "anion vacancy", "bonded_sites": ["Sb", "Zr", "Zr"], "nearest_dopant_A": 2.1, "nearest_vacancy_A": 5.3}], "effective_polar_frequency_per_cm": 289, "ions'_part_of_the_permittivity_33": {"linear": 23.0, "between fields of ±1 MV/cm": 23.1}, "with_the_ions_clamped": {"e33_C_per_m2": 0.66, "C33_GPa": 378}, "ions'_part_of_e33_C_per_m2": {"linear": -1.58, "between strains of ±0.5%": -1.58}}}, "tetragonal (P4₂/nmc)": {"mean_static_permittivity": {"r²SCAN+rVV10": 33.2, "r²SCAN": 32.9, "PBEsol": 35.1, "LDA": 35.3, "HSE06": 30.5}, "static_permittivity's_principal_values": {"r²SCAN+rVV10": [24.4, 34.4, 40.9], "r²SCAN": [24.6, 34.8, 39.4], "PBEsol": [27.0, 37.2, 41.3], "LDA": [26.3, 36.3, 43.3], "HSE06": [24.1, 32.4, 35.1]}, "mean_optical_permittivity": {"r²SCAN+rVV10": 5.3, "r²SCAN": 5.25, "PBEsol": 5.85, "LDA": 5.87, "HSE06": 4.89}, "Hill_bulk_and_shear_moduli_GPa": {"r²SCAN+rVV10": [163, 64]}, "gap_eV": {"r²SCAN+rVV10": 3.19, "r²SCAN": 3.25, "PBEsol": 2.86, "LDA": 2.81, "HSE06": 4.07}, "lattice_constants_A": {"r²SCAN+rVV10": [5.145, 5.244, 5.137], "r²SCAN": [5.16, 5.265, 5.153], "PBEsol": [5.135, 5.223, 5.128], "LDA": [5.093, 5.169, 5.086], "HSE06": [5.146, 5.246, 5.142]}, "share_of_Hf_and_Zr_with_eight_bonds_of_those_that_vacancies_allow": {"r²SCAN+rVV10": 0.55, "r²SCAN": 0.55, "PBEsol": 0.55, "LDA": 0.68, "HSE06": 0.49}, "what_explains_them_in_r²SCAN+rVV10": {"volume_per_cation_site_A3": 34.65, "density_g_per_cm3": 6.107, "by_element": {"Sb": {"coordination": 3.8, "bond_A": 2.086, "bader_charge_e": 2.0, "mean_born_charge_e": 4.26, "shift_against_O_pm_per_MV_per_cm": 1.26}, "Zr": {"coordination": 6.4, "bond_A": 2.142, "bader_charge_e": 2.69, "mean_born_charge_e": 5.45, "shift_against_O_pm_per_MV_per_cm": 1.27}, "O": {"coordination": 3.1, "bond_A": 2.137, "bader_charge_e": -1.34, "mean_born_charge_e": -2.74}}, "largest_shear_stress_that_the_held_shape_leaves_GPa": 1.3, "anions'_mean_tetragonal_shift_along_a_b_c_A": [0.03, 0.3, 0.06], "vacancies'_and_guest_anions'_sites": [{"what": "anion vacancy", "bonded_sites": ["Sb", "Sb", "Sb", "Zr"], "nearest_dopant_A": 2.1, "nearest_vacancy_A": 3.3}, {"what": "anion vacancy", "bonded_sites": ["Sb", "Sb", "Zr", "Zr"], "nearest_dopant_A": 2.1, "nearest_vacancy_A": 3.3}, {"what": "anion vacancy", "bonded_sites": ["Sb", "Zr", "Zr", "Zr"], "nearest_dopant_A": 2.1, "nearest_vacancy_A": 6.6}], "effective_polar_frequency_per_cm": 254, "ions'_part_of_the_permittivity_33": {"linear": 30.9, "between fields of ±1 MV/cm": 31.2}}}, "monoclinic (P2₁/c)": {"mean_static_permittivity": {"r²SCAN+rVV10": 23.0, "r²SCAN": 23.6, "PBEsol": 23.9, "LDA": 22.3, "HSE06": 22.9}, "static_permittivity's_principal_values": {"r²SCAN+rVV10": [19.6, 23.5, 26.0], "r²SCAN": [20.0, 24.0, 26.7], "PBEsol": [20.3, 24.2, 27.1], "LDA": [19.1, 22.6, 25.1], "HSE06": [19.4, 23.0, 26.2]}, "mean_optical_permittivity": {"r²SCAN+rVV10": 5.14, "r²SCAN": 5.09, "PBEsol": 5.64, "LDA": 5.66, "HSE06": 4.73}, "Hill_bulk_and_shear_moduli_GPa": {"r²SCAN+rVV10": [166, 71]}, "gap_eV": {"r²SCAN+rVV10": 2.13, "r²SCAN": 2.26, "PBEsol": 1.81, "LDA": 1.71, "HSE06": 3.0}, "lattice_constants_A": {"r²SCAN+rVV10": [5.413, 5.218, 5.185], "r²SCAN": [5.432, 5.238, 5.193], "PBEsol": [5.396, 5.209, 5.187], "LDA": [5.344, 5.165, 5.155], "HSE06": [5.418, 5.233, 5.174]}, "what_explains_them_in_r²SCAN+rVV10": {"angles_deg": [90.0, 90.0, 98.2], "volume_per_cation_site_A3": 36.24, "density_g_per_cm3": 5.84, "by_element": {"Sb": {"coordination": 4.0, "bond_A": 2.086, "bader_charge_e": 1.98, "mean_born_charge_e": 4.14, "shift_against_O_pm_per_MV_per_cm": 0.64}, "Zr": {"coordination": 6.5, "bond_A": 2.136, "bader_charge_e": 2.68, "mean_born_charge_e": 5.4, "shift_against_O_pm_per_MV_per_cm": 0.7}, "O": {"coordination": 3.2, "bond_A": 2.133, "bader_charge_e": -1.34, "mean_born_charge_e": -2.71}}, "largest_shear_stress_that_the_held_shape_leaves_GPa": 1.3, "vacancies'_and_guest_anions'_sites": [{"what": "anion vacancy", "bonded_sites": ["Sb", "Sb", "Zr"], "nearest_dopant_A": 2.0, "nearest_vacancy_A": 3.0}, {"what": "anion vacancy", "bonded_sites": ["Sb", "Sb", "Zr", "Zr"], "nearest_dopant_A": 2.2, "nearest_vacancy_A": 2.7}, {"what": "anion vacancy", "bonded_sites": ["Sb", "Sb", "Zr", "Zr"], "nearest_dopant_A": 2.2, "nearest_vacancy_A": 2.7}], "effective_polar_frequency_per_cm": 312, "ions'_part_of_the_permittivity_33": {"linear": 17.9, "between fields of ±1 MV/cm": 18.0}}}}, "changes": {"from": "ZrO2, stress-free", "the polar phase's mean static permittivity": {"r²SCAN+rVV10": 1.7, "r²SCAN": 1.8, "PBEsol": 2.1, "LDA": 2.2, "HSE06": 2.6, "methods_agree_on_the_sign": "yes"}, "the polar phase's e33, in C/m²": {"r²SCAN+rVV10": 0.74, "r²SCAN": 0.63, "PBEsol": 0.61, "LDA": 0.73, "HSE06": 0.3, "methods_agree_on_the_sign": "yes"}, "the polar phase's d33 with its plane clamped, in pm/V": {"r²SCAN+rVV10": 1.17, "r²SCAN": 0.62, "PBEsol": 0.81, "LDA": 1.25, "HSE06": -2.98, "methods_agree_on_the_sign": "no"}, "the tetragonal phase's mean static permittivity": {"r²SCAN+rVV10": -15.5, "r²SCAN": -23.9, "PBEsol": -16.4, "LDA": -4.9, "HSE06": -21.8, "methods_agree_on_the_sign": "yes"}, "the monoclinic phase's mean static permittivity": {"r²SCAN+rVV10": 3.2, "r²SCAN": 3.5, "PBEsol": 3.3, "LDA": 2.8, "HSE06": 3.7, "methods_agree_on_the_sign": "yes"}}, "r²SCAN+rVV10_structure_of_the_polar_phase": {"cell_A": [[10.693, 0.0, 0.0], [0.0, 10.202, 0.0], [0.0, 0.0, 10.275]], "fractional_positions": {"Sb": "0.9829 0.0107 0.9951; 0.7709 0.4935 0.7450; 0.5179 0.7388 0.7383; 0.4744 0.4954 0.4741; 0.5185 0.2479 0.2559; 0.2740 0.4893 0.7398", "Zr": "0.9863 0.9926 0.5015; 0.0032 0.7541 0.7373; 0.0187 0.7609 0.2460; 0.9909 0.4881 0.9978; 0.9834 0.4937 0.4990; 0.0130 0.2564 0.7499; 0.0106 0.2552 0.2493; 0.7594 0.9891 0.7574; 0.7655 0.9926 0.2547; 0.7373 0.7716 0.0119; 0.7350 0.7653 0.4981; 0.7765 0.5074 0.2354; 0.7304 0.2629 0.0011; 0.7360 0.2503 0.5115; 0.4864 0.9901 0.0012; 0.4848 0.9912 0.5070; 0.5185 0.7625 0.2521; 0.4836 0.4874 0.0105; 0.5125 0.2575 0.7555; 0.2667 0.9798 0.7560; 0.2674 0.9937 0.2550; 0.2435 0.7624 0.0152; 0.2321 0.7609 0.4979; 0.2539 0.4930 0.2439; 0.2367 0.2535 0.0023; 0.2292 0.2520 0.5042", "O": "0.8511 0.8273 0.8576; 0.8839 0.8646 0.6201; 0.8638 0.8625 0.3766; 0.8744 0.8471 0.1336; 0.9671 0.5799 0.8172; 0.8270 0.6062 0.5765; 0.9361 0.5979 0.3211; 0.8251 0.5938 0.0587; 0.8575 0.3562 0.8754; 0.8875 0.3677 0.6302; 0.8326 0.3755 0.3817; 0.8883 0.3589 0.1265; 0.9229 0.0929 0.8228; 0.8228 0.0995 0.5828; 0.9299 0.0966 0.3297; 0.8221 0.0930 0.0760; 0.6342 0.9128 0.8964; 0.6392 0.9048 0.6212; 0.6141 0.8926 0.3785; 0.6334 0.8950 0.1366; 0.5689 0.6655 0.5607; 0.6822 0.6567 0.3216; 0.5745 0.6600 0.0636; 0.5976 0.3751 0.8952; 0.6511 0.3746 0.6457; 0.6410 0.4017 0.1336; 0.6784 0.1570 0.8300; 0.5626 0.1608 0.5715; 0.6869 0.1550 0.3337; 0.5706 0.1561 0.0899; 0.3681 0.8601 0.8888; 0.3854 0.8454 0.6338; 0.3657 0.8549 0.3802; 0.3917 0.8562 0.1311; 0.4428 0.5732 0.8107; 0.3289 0.5919 0.5579; 0.4320 0.5904 0.3020; 0.3179 0.5881 0.0636; 0.3572 0.3524 0.8782; 0.3738 0.3517 0.6345; 0.3288 0.3797 0.3870; 0.3813 0.3529 0.1288; 0.4310 0.0896 0.8265; 0.3169 0.0831 0.5760; 0.4335 0.0840 0.3251; 0.3184 0.0887 0.0790; 0.1406 0.8220 0.8545; 0.1320 0.8950 0.6223; 0.1131 0.8917 0.3769; 0.1492 0.8816 0.1369; 0.0758 0.6542 0.5726; 0.1826 0.6575 0.3261; 0.0762 0.6505 0.0773; 0.1024 0.3633 0.8861; 0.1310 0.3861 0.6233; 0.0921 0.3865 0.3736; 0.1356 0.3893 0.1252; 0.1731 0.1320 0.8336; 0.0664 0.1557 0.5765; 0.1812 0.1558 0.3269; 0.0693 0.1599 0.0822"}}, "notes_on_the_results": {"doubts": ["The polar phase's softest strain has a modulus of 57 GPa in r²SCAN+rVV10, 48 GPa in r²SCAN, 52 GPa in PBEsol, 63 GPa in LDA and 25 GPa in HSE06, so the constants d that involve it are uncertain.", "In every method the tetragonal cell has distorted with the cell's own period, and only 49 to 68% of the Hf and Zr that could have eight bonds keep them. That can halve its permittivity."]}, "run_times": ["one phase's search with PET-MAD, and its r²SCAN+rVV10 relaxations in our DFT code, 6 runs (93 atoms): 891 to 5,118 s each on 8 vCPUs (AMD EPYC).", "r²SCAN+rVV10 relaxations and responses to fields and strains, for 3 phases, in our DFT code (93 atoms): 3,073 s on 16 vCPUs (AMD EPYC).", "the phases relaxed again in r²SCAN, in our DFT code, with steps from PET-MAD (93 atoms): 217 s on 8 vCPUs (AMD EPYC).", "r²SCAN relaxations and responses to fields and strains, for 3 phases, in our DFT code (93 atoms): 1,788 s on 16 vCPUs (AMD EPYC).", "the phases relaxed again in PBEsol, in our DFT code, with steps from PET-MAD (93 atoms): 275 s on 8 vCPUs (AMD EPYC).", "PBEsol relaxations and responses to fields and strains, for 3 phases, in our DFT code (93 atoms): 1,435 s on 16 vCPUs (AMD EPYC).", "the phases relaxed again in LDA, in our DFT code, with steps from PET-MAD (93 atoms): 185 s on 8 vCPUs (AMD EPYC).", "LDA relaxations and responses to fields and strains, for 3 phases, in our DFT code (93 atoms): 1,352 s on 16 vCPUs (AMD EPYC).", "HSE06 relaxations and responses to fields and strains, for 3 phases, in our DFT code (93 atoms): 465 s on one H200."]}